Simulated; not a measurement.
{"formula": "CeYCu2O2S2", "space_group": "P4mm", "property": "magnetic ground state among collinear orders", "method": {"name": "r²SCAN", "program": "dft", "known_error": "On compounds of Ce, Yb and the actinides in our tests, it told rightly whether a magnet has a net moment or is an antiferromagnet in 29 of 41, and gave moments to 30 of 43 that have no magnetic order. Its competing phases and elements may have used any of our builds. Put on one zero, their energies agreed within 0.13 meV per atom in nine of ten, but about one magnetic run in fifty ended in another state."}, "notes": ["The moments are spins alone, and a site's is that within a sphere whose radius is about 0.4 of its atom's shortest bond.", "r²SCAN leaves the 4f electron of trivalent Ce at the Fermi level, which can make an insulator a metal. A partly filled 4f shell has several states in r²SCAN, and a calculation can end in one that is up to 0.1 eV per atom above the lowest.", "Beside the open 4f shell of trivalent Ce, Eu or Yb, the gap in r²SCAN usually opens at the 4f levels, and was 4 to 8 times too narrow in our tests on five oxides.", "The moment on Ce is the spin alone, without the orbital moment, which opposes the spin and is usually larger."], "caution": "Some of these results are doubtful; see the notes after them.", "structure": {"cell": {"a": 3.875, "c": 8.412}, "sites": [["Ce", "1a", 0, 0, 0], ["Y", "1b", 0.5, 0.5, 0.2843], ["Cu", "2c", 0.5, 0, 0.6406], ["O", "2c", 0.5, 0, 0.1536], ["S", "1a", 0, 0, 0.4753], ["S", "1b", 0.5, 0.5, 0.8105]], "relaxed_in": "r²SCAN", "starting_structure": "a calculated one from the Open Quantum Materials Database"}, "values": {"magnetic_order": "ferromagnetic", "kind_of_order_is_decided_in_this_method": false, "net_moment_μB_per_formula_unit": 1.0, "magnetisation_T": 0.092, "site_moments_μB": {"Ce": 0.91}, "list_of_orders": [{"order": "spins opposed in none of the Ce–Ce pairs at 3.87 Å and all at 8.41 Å", "energy_meV_per_magnetic_atom": -1.5}, {"order": "parallel spins", "energy_meV_per_magnetic_atom": 0}, {"order": "spins opposed in half of the Ce–Ce pairs at 3.87 Å and none at 8.41 Å", "energy_meV_per_magnetic_atom": 0.3}, {"order": "spins opposed in half of the Ce–Ce pairs at 3.87 Å and all at 8.41 Å", "energy_meV_per_magnetic_atom": 0.3}, {"order": "spins opposed in all of the Ce–Ce pairs at 3.87 Å and none at 8.41 Å", "energy_meV_per_magnetic_atom": 2.0}]}, "ground_state": {"method": "r²SCAN", "program": "dft", "energy_above_hull_meV_per_atom": null}, "notes_on_the_results": {"notes": ["By their coarse meshes of k-points, the list's energies can be several meV off.", "The magnetic order is undecided, since the lowest states are too close to rank with confidence. One of them has opposed spins and no net moment, and the values are for another.", "This is the lowest state found from nine collinear starts. The list's distances and energies, per Ce, are from rougher runs with fewer k-points, on the structure relaxed from parallel spins. With the full k-points, and relaxed only where that promised a gain, the best other state lies 0.1 meV per Ce higher. In the rougher runs, an opposed order at +2.0 meV per Ce has a gap in r²SCAN that is 0.21 eV wider than parallel spins'. The list leaves out further states, from +2.0 up.", "An order of the f orbitals shifts atoms by up to 0.02 Å, which is averaged out in the structure that is given. Before that averaging, Ce has 4 O (1 at 2.31, 2 at 2.33 and 1 at 2.35 Å).", "The f electrons can settle in several states here, and a plain start needn't reach the lowest. So after a first relaxation and search of the magnetic orders, the DFT code searched for it, on coarse settings and with no symmetry imposed. The r²SCAN structure and order were then found again, starting from that search's orbitals, which may have less symmetry than the structure that is given. A lower state may still exist, as in a larger cell. The starts and orders that this record tells of are the second search's. Each search of the orbitals was also tried with a negligible U, of 10⁻⁶ eV, which can change where it ends. The crystal isn't compared with competing phases, since their orbitals weren't searched in that way."]}}